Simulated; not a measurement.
{"formula": "Ni2GaO2(BO3)", "space_group": "Pbam", "property": "altermagnetism and spin splitting", "method": {"name": "r²SCAN+U (U = 2.4 eV on Ni)", "program": "dft", "known_error": "Its classing of a given order agreed with a second analysis for all 137 antiferromagnets in our tests, and r²SCAN overstated the largest splitting by 40% in the one metal that we set against photoemission (Yang et al., arXiv:2405.12575)."}, "notes": ["A mean splitting is over a k-mesh with points where symmetry allows no splitting, which in our tests made it typically 5% too low, and can hide most of a small one.", "The search can miss an order that alternates from cell to cell, which would be no altermagnet. In our tests on 166 altermagnets that such a search had put below all other sorts of order, a missed one cut that lead by over 25% in a quarter of them, and lay below the altermagnet in two.", "The remaining notes are on the crystal's structure and ground state.", "In our tests on oxides of divalent Mn or Ni, the gap in r²SCAN with a U was mostly too narrow, by up to 1.8 eV.", "r²SCAN+U can choose the wrong magnetic order, or give one to a crystal that really has none."], "structure": {"cell": {"a": 9.255, "b": 12.168, "c": 2.964}, "sites": [["Ni", "2a", 0, 0, 0], ["Ni", "2d", 0, 0.5, 0.5], ["Ni", "4g", 0.0012, 0.2816, 0], ["Ga", "4h", 0.2385, 0.8841, 0.5], ["B", "4h", 0.2288, 0.1389, 0.5], ["O", "4g", 0.11, 0.8567, 0], ["O", "4g", 0.1205, 0.4215, 0], ["O", "4h", 0.1231, 0.6403, 0.5], ["O", "4h", 0.1523, 0.0411, 0.5], ["O", "4h", 0.1543, 0.2376, 0.5]], "relaxed_in": "r²SCAN+U (U = 2.4 eV on Ni)", "starting_structure": "a measured one from the Crystallography Open Database"}, "values": {"is_altermagnet": true, "largest_spin_moment_within_a_sphere_μB": 1.7, "wave_type": "d", "mean_splitting_in_the_top_1_eV_of_filled_states_eV": 0.008, "mean_splitting_in_the_bottom_1_eV_of_empty_states_eV": 0.003, "largest_splitting_in_those_filled_states_eV": 0.094, "is_clearly_below_other_sorts_of_order": true, "best_other_order_less_best_altermagnet_meV_per_magnetic_atom": 0.8}, "ground_state": {"method": "r²SCAN+U", "program": "dft", "energy_above_hull_meV_per_atom": 0, "magnetic_order": "antiferromagnetic"}, "notes_on_the_results": {"notes": ["In the calculated order, spins are parallel out to 4.53 Å, and opposed in all of the Ni3–Ni3 pairs at 4.69 Å and in all of the Ni1–Ni2 pairs at 4.86 Å. An element's sites are numbered as they come in the structure. The real crystal's pattern can be another.", "It is an altermagnet, of d-wave type. No translation or inversion takes one spin's atoms to the other's, but a twofold screw rotation does. So the two spins' bands are split, with a sign that changes across two surfaces through Γ. Of the orders that were searched, the best that isn't an altermagnet lies 0.8 meV per Ni higher. Some planes of its magnetic atoms lie 4.6 Å apart, and with the spins reversed in every other period across those it would be no altermagnet. With no atom moved, that order lies 2.7 meV per Ni higher. The energy that is given for the best other order counts that one too.", "The splittings leave out spin–orbit coupling, and are between each band and the same band of the other spin at its k-point. The largest splitting found in the top 1 eV of the filled states is 0.094 eV, between −0.85 and −0.75 eV from the valence top, at a point near k = (0.25, 0.33, 0). Bands are paired in order of energy, which understates a splitting where they cross. Here k is in the reciprocal axes of the conventional cell."]}, "run_times": {"this_property": ["r²SCAN+U single point, 2 runs (spin-polarised): 10 s (36 atoms, 28 k-points) and 25 s (72 atoms, 14 k-points) on 16 vCPUs (AMD EPYC)."]}}